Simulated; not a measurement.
{"formula": "LaOF", "space_group": "P4/nmm", "property": "point defect", "of": {"defect": "Hf on La's site"}, "method": {"name": "HSE06 supercell at one k-point, with the atoms held where r²SCAN left them after a search in PBEsol, and corrected for its size", "program": "VASP 6.6.1, with our DFT code for the band gap and the permittivities, and pydefect 0.10.1 for the correction", "known_error": "Twenty donors' levels were 0.13 eV from measured ones on average, but the eight deeper than 0.1 eV were 0.3 off and the worst 1.2."}, "notes": ["Charges from +1 to −1 were calculated, in a supercell of 48 atoms whose images lie 10.0 Å apart. There, at one mean-value k-point, away from Γ, VASP relaxed ten defect structures with PBEsol, and then, with r²SCAN, the best at each charge that the defect held. A relaxation stops, often at its first step in the second functional, once it is predicted to gain under 4 meV more in the first or 8 meV in the second, and that gain is counted. One that runs out of steps may have up to 50 meV left. The size correction (after Kumagai and Oba) uses a static permittivity of 11.1 to 15.7 by axis.", "The remaining notes are on the crystal's structure and ground state.", "The gap in r²SCAN is typically 20 to 30% too narrow, by our tests."], "caution": "Some of these results are doubtful; see the notes after them.", "values": {"host_band_gap_eV": 6.36, "stable_charges": [1, 0, -1], "transition_levels": [{"charges": "+1/0", "above_valence_band_eV": 4.76, "below_conduction_band_eV": 1.6}, {"charges": "0/-1", "above_valence_band_eV": 4.93, "below_conduction_band_eV": 1.43}]}, "structure": {"origin_choice": 2, "cell": {"a": 4.076, "c": 5.827}, "sites": [["La", "2c", 0.25, 0.25, 0.2156], ["O", "2a", 0.75, 0.25, 0], ["F", "2b", 0.75, 0.25, 0.5]], "relaxed_in": "r²SCAN", "starting_structure": "a calculated one from the Materials Project"}, "ground_state": {"method": "r²SCAN", "program": "our DFT code", "energy_above_hull_meV_per_atom": 0, "magnetic_order": "none"}, "notes_on_the_results": {"notes": ["VASP then ran HSE06 on three of the defect's structures and on the perfect cell, with the atoms held. Those are the states that were stable in r²SCAN or might become so, and the hybrid hasn't tested any other charge. The valence-band top is the perfect cell's highest level, moved by r²SCAN's step from its k-point to the true top, and the gap of 6.4 eV is HSE06's by our DFT code.", "As the Fermi level rises through the gap, the defect's charge goes from +1 to 0, then −1. (+1/0) lies 4.76 eV above the valence-band top and 1.60 eV below the conduction-band bottom. (0/−1) lies 4.93 eV above the valence-band top and 1.43 eV below the conduction-band bottom.", "Counting from the valence-band top, the study from r²SCAN's energies, in the same gap, has (+1/0) at 4.74 eV; (0/−1) at 4.87 eV.", "At a charge of +1, it has 4 O at 2.04 to 2.11 Å and 2 F at 2.18 to 2.28 Å, where La had 4 O at 2.39 Å and 4 F at 2.63 Å (of which 2 F are now 3.08 to 3.38 Å away), and lies 0.4 Å off the site. At a charge of 0, with one unpaired electron and 86% of the atoms' spin on one Hf, it has 4 O at 2.03 Å, where La had 4 O at 2.39 Å and 4 F at 2.63 Å (of which 4 F are now 3.38 Å away), and lies 0.7 Å off the site. At a charge of −1, it has 4 O at 2.04 Å, where La had 4 O at 2.39 Å and 4 F at 2.63 Å (of which 4 F are now 3.56 to 3.60 Å away), and lies 0.9 Å off the site.", "Where Hf has a partly filled d or f shell, its levels are less sure, since its structures and spins are r²SCAN's, and a hybrid too can misplace such a shell. Much of the conduction-band bottom lies on La, whose 4f levels r²SCAN misplaces, so the defect's levels are less sure than usual.", "Places off the site weren't searched at a charge of +1, and so small an ion may lie lower at one. Only the nearest neighbours are listed, so longer bonds may be left out.", "The charge 0 is stable by only 0.08 eV, which is within this method's error, so it may not be stable at all. HSE06 often makes so wide a gap too narrow, by a few tenths of an eV or, in the widest, by over 2 eV, so levels may lie further from one edge or both than is given, and one just inside the true gap may be missed."]}, "run_times": {"this_property": ["Our DFT code, r²SCAN single point (6 atoms, 96 k-points): 8 s on 4 vCPUs (Intel Xeon).", "Our DFT code, HSE06 single point with band energies (6 atoms, 64 k-points, bands at 4 k-points): 23 s on 16 vCPUs (AMD EPYC).", "Our DFT code, r²SCAN single point with band energies (6 atoms, 245 k-points, bands at 4 k-points): 9 s on 4 vCPUs (Intel Xeon).", "Our DFT code, r²SCAN DFPT Γ-point phonons, permittivity and Born charges with their ground state (6 atoms, 96 k-points, further k-points of its own for the field's response): 34 s on 4 vCPUs (Intel Xeon).", "pydefect, finite-size charge corrections, 11 runs: 2 to 3 s each on 4 vCPUs, summing to 27 s.", "Its runs, timed or not, include those on the perfect crystal, and the semilocal search for the defect's structures."]}}